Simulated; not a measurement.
{"formula": "KLiInBr3", "space_group": "P2_1/m", "property": "refractive index and optical absorption", "method": {"name": "r²SCAN+rVV10 by independent particles, moved to HSE06's gap, without excitons, local fields, phonons or spin–orbit coupling", "program": "dft", "known_error": "In our tests on 54 crystals with direct gaps over 1.2 eV, it missed the refractive index measured below the gap by 3% on average, while Abbe numbers were about a quarter too high, and absorption near the edge was often only half the measured."}, "notes": ["The onsets share the error of HSE06's gap. In our tests on 31 oxides and halides of Zn, Cd, Ga, In, Ge, Sn or Sb, HSE06's gap was nearly always narrower than the measured one, by 0.55 eV on average.", "Coordinates of k are in the reciprocal axes of the conventional cell.", "The remaining notes are on the crystal's structure and ground state.", "The gap of a halide in r²SCAN+rVV10 is typically 25 to 35% too narrow, by our tests."], "structure": {"cell": {"a": 9.685, "b": 4.259, "c": 9.66, "beta": 91.42}, "sites": [["K", "2e", 0.1804, 0.25, 0.1349], ["Li", "2e", 0.5856, 0.25, 0.1004], ["In", "2e", 0.1964, 0.25, 0.6075], ["Br", "2e", 0.5403, 0.25, 0.8369], ["Br", "2e", 0.84, 0.25, 0.1273], ["Br", "2e", 0.8948, 0.25, 0.627]], "relaxed_in": "r²SCAN+rVV10", "starting_structure": "a calculated one from the Alexandria database"}, "values": {"refractive_index_at_long_wavelengths": 1.84, "electronic_permittivity": 3.39, "refractive_index_at_589_nm": 1.91, "refractive_index_at_589_nm_by_polarisation": {"at 24° from a": 1.88, "along b": 1.91, "at 25° from c": 1.93}, "birefringence_at_long_wavelengths": 0.045, "birefringence_at_589_nm": 0.054, "abbe_number": 17, "onset_of_direct_absorption_at_1_per_μm_eV": 3.99, "onset_above_band_gap_eV": 0.22, "onset_of_direct_absorption_at_10_per_μm_eV": 4.12, "direct_absorption_at_589_nm_per_μm": 0, "efficiency_of_an_ideal_solar_cell_0.5_μm_thick_by_direct_absorption_percent": 0.1}, "ground_state": {"method": "r²SCAN+rVV10", "program": "dft", "energy_above_hull_meV_per_atom": 47, "magnetic_order": "none"}, "notes_on_the_results": {"notes": ["Every transition is moved up by 0.48 eV, which makes the least direct gap 3.86 eV, as in HSE06. The band gap in HSE06 is 3.77 eV, and without phonons nothing is absorbed between the two.", "The transition across r²SCAN+rVV10's least direct gap, at the zone-boundary point k = (0.5, 0, −0.5), is forbidden or nearly so: its Kane energy 2|p|²/m is under 0.01 eV. The first transition at that point whose mean Kane energy is 1 eV or more lies 0.40 eV higher.", "Some polarisation reaches 1 per μm at 3.90 eV, and at 4.10 eV all of them do, a spread of 0.19 eV. The first polarisation lies at 14° from a and the last at 14° from c, 63° apart.", "Up to 11 eV, the mean ε₂, smoothed by 0.1 eV, has peaks of 2.2 at 4.3 eV, 5.8 at 5.7 eV, 3.5 at 7.1 eV and 3.3 at 9.5 eV."]}, "run_times": {"this_property": ["HSE06 single point with band energies (12 atoms, 12 k-points, bands at 7 k-points): 15 s on 16 vCPUs (Intel Xeon).", "r²SCAN+rVV10 single point with independent-particle optics (12 atoms, 40 k-points, 20-point k-mesh for the optics, 115 bands, k·p interpolation between the k-points): 94 s on 4 vCPUs (Intel Xeon).", "r²SCAN+rVV10 single point with independent-particle optics (12 atoms, 40 k-points, 1 k-point for the optics, 29 empty bands): 46 s on 4 vCPUs (Intel Xeon).", "Together these used 13 vCPU-minutes."]}}